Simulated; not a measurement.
{"formula": "V2NiGa", "space_group": "P4/mmm", "property": "relaxed structure and formation energy", "method": {"name": "r²SCAN", "program": "dft", "known_error": "On magnetic metals in our tests, it missed measured formation enthalpies by 0.08 eV per atom and volumes by 2% on average. Its competing phases and elements may have used any of our builds. Put on one zero, their energies agreed within 0.13 meV per atom in nine of ten, but about one magnetic run in fifty ended in another state."}, "notes": ["A learned potential took the relaxation's first steps, and DFT finished it. No distortion of lower symmetry was looked for, except any that an order of spins or orbitals brings, so the crystal may be unstable against one.", "The hull is built from a list of measured and predicted phases of these elements, in the same method. Most of those were relaxed by a learned potential and then loosely by DFT, which in a few left the potential's cell as it was.", "In our tests the cohesive energies of 22 transition metals missed by 0.4 eV per atom on average, and a compound carries its elements' errors in proportion.", "The states at the Fermi level are averaged over about 0.1 eV.", "The formation energy is relative to bcc V, ferromagnetic fcc Ni and α-Ga.", "r²SCAN can give a metal moments that are too large, or that the real one lacks, and can choose the wrong order."], "values": {"formation_energy_eV_per_atom": -0.288, "energy_above_hull_meV_per_atom": 12, "cohesive_energy_eV_per_atom": 4.5, "band_gap_eV": 0.0, "states_at_fermi_level_per_eV_per_atom": 0.92, "unenhanced_sommerfeld_coefficient_mJ_per_K2_per_mol_of_atoms": 2.17, "density_g_per_cm3": 7.48, "volume_Å3_per_atom": 12.78, "magnetic_order": "antiferromagnetic", "kind_of_order_is_decided_in_this_method": true, "net_moment_μB_per_formula_unit": 0.0, "dimensions_of_bonding": 3, "is_polar": false, "nearest_neighbours_Å": {"Ni–Ga": 2.51, "V–V": 2.51}, "neighbours": {"V": "4 V at 2.51 Å, 4 Ni at 2.70 Å and 4 Ga at 2.70 Å [cuboctahedron]", "Ni": "4 Ga at 2.51 Å and 8 V at 2.70 Å [cuboctahedron]", "Ga": "4 Ni at 2.51 Å and 8 V at 2.70 Å [cuboctahedron]"}, "shortest_distances_of_other_pairs_Å": {"Ni–Ni": 3.54, "Ga–Ga": 3.54}, "lowest_mixture_of_other_formulas": [{"formula": "VNiGa", "space_group": "P6_3/mmc", "share_of_atoms": 0.45, "formation_energy_eV_per_atom": -0.346, "structure_is_from": "Alexandria"}, {"formula": "V3Ga", "space_group": "Fm-3m", "share_of_atoms": 0.4, "formation_energy_eV_per_atom": -0.278, "structure_is_from": "our own calculations"}, {"formula": "VNi2", "space_group": "Immm", "share_of_atoms": 0.15, "formation_energy_eV_per_atom": -0.226, "structure_is_from": "the Materials Project"}], "energy_above_that_mixture_meV_per_atom": 12}, "structure": {"cell": {"a": 3.545, "c": 4.069}, "sites": [["V", "2e", 0, 0.5, 0.5], ["Ni", "1a", 0, 0, 0], ["Ga", "1c", 0.5, 0.5, 0]], "relaxed_in": "r²SCAN", "before_relaxation": {"source": "a calculated one from the Alexandria database", "space_group": "P4/mmm", "cell": {"a": 3.543, "c": 4.098}, "sites": [["V", "2e", 0, 0.5, 0.5], ["Ni", "1a", 0, 0, 0], ["Ga", "1c", 0.5, 0.5, 0]]}}, "notes_on_the_results": {"notes": ["Another structure of this formula, one from Alexandria in space group Immm, lies 11 meV per atom below the crystal. That structure has a formation energy of −0.300 eV per atom and 12.8 Å³ per atom, and is listed with 4 atoms in its primitive cell. On its own mesh of k-points, that structure's gap is zero in r²SCAN."]}, "run_times": {"relaxation_and_ground_state": ["The learned potential PET-OMat, first guess at the structure, which DFT may not use (4 atoms): 11 s on 4 vCPUs (AMD EPYC).", "r²SCAN single point, 10 runs: from 5 s (4 atoms, 864 k-points, light settings) to 28 s (8 atoms, 432 k-points, spin-polarised, light settings) on 4 vCPUs (AMD EPYC), summing to 2.5 min.", "r²SCAN relaxation, 2 runs (4 atoms, 720 k-points): 9 s (4 steps) and 11 s (5 steps) on 4 vCPUs (AMD EPYC).", "r²SCAN relaxation, 3 runs: from 11 s (4 atoms, 4,312 k-points, 5 steps) to 15 s (8 atoms, 800 k-points, spin-polarised, 4 steps) on 16 vCPUs (AMD EPYC), summing to 38 s.", "r²SCAN single point with band energies (8 atoms, 800 k-points, bands at 205 k-points, spin-polarised): 11 s on 16 vCPUs (AMD EPYC).", "Together these used 25 vCPU-minutes."]}}